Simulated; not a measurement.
{"step": "Al(CH2CHCH2)(N(CH3)2)* → Al(N(CH3)2)* + CH2CHCH2*", "face": "RhAl(110)", "about": "Part of a network of reactions for the thermal atomic layer deposition of RhAl on itself. The slab was cut from the crystal at rev-vdW-DF2's lattice (a = 2.990 Å), and is 6.4 Å thick, with its lowest 50% of atoms held and Al and Rh outermost. In rev-vdW-DF2 it had the lowest surface energy of 8 endings of 5 low-index faces that aren't polar, each in its smallest cell, at chemical potentials midway between those of the film's equilibria with its two neighbouring solids. In rev-vdW-DF2's tests of this slab with Cl, CO and an adatom, a finer k-mesh than the energies' moved an energy of adsorption by up to 0.04 eV (2.3%), a wider cell (where the site was the same) by 0.009 eV (0.5%), and more held layers by 0.06 eV (3.7%), where the percentages are of those energies' mean size.", "method": "Plane-wave PAW DFT in our DFT code. rev-vdW-DF2 made the structures and vibrations, from starts that learned potentials proposed, and r²SCAN+rVV10, optB88-vdW and RPBE are single points on those structures. optB88-vdW is close kin to rev-vdW-DF2, so their agreement shows little, and RPBE has no dispersion, so it binds large fragments too weakly. A star marks what is adsorbed. Each fragment is alone in its cell on a clean face, where a film that grows is crowded and rough. Energies are electronic, with no zero-point energy unless they say so. The slab is Al32Rh32, with its lowest 32 atoms held, in a cell of 1.01 nm² by 25 Å, with a dipole correction. Its k-mesh is 2×2 shifted for structures and 3×3 for energies, which are extrapolated from a Gaussian smearing of 0.2 eV. Each energy had a search for lower electronic states. rev-vdW-DF2's also tested for a magnet, and the other methods have spin only where it found one. Wavenumbers are with the slab held still, so by the reduced mass the stretch of a bond to one of its atoms is too low, by up to about half where that atom is much the lighter. Reactants and products are each at their lowest found, and apart, from runs that aren't among those timed here. Atoms count as bonded within 1.22 times the sum of their covalent radii plus 0.1 Å, and hollows of different stacking aren't told apart.", "search": "The learned potential PET-MAD began 32 scans, and refined the lowest, which it also tried at 24 other places. Another learned potential climbed from 32 copies of the lowest tops. DFT tried 3 of the lowest paths, and a lower one may exist. Moves between sites and conformers are taken to be faster than the step. One calculator jumped between all these structures, which is the likely cause of any warning on its trajectory's energy.", "known_errors": ["Against 15 barriers of small molecules on Ru, Rh, Ir and NiAl, derived from measurements (three are those of functionals that match molecular beams, one of them RPBE), the mean absolute error was 0.41 eV (46% of the mean size) in rev-vdW-DF2, 0.50 (55%) in r²SCAN+rVV10, 0.35 (39%) in optB88-vdW and 0.16 (18%) in RPBE. On average rev-vdW-DF2 put the 7 from the gas 0.56 eV (77%) too low, the 5 splittings on the surface 0.29 eV (31%) too low and the 3 recombinations 0.28 eV (22%) too high. In rev-vdW-DF2, 29 differences between them of over 0.2 eV (0.87 on average) were 58% off, and 86% had the right sign. So rev-vdW-DF2 missed our pass mark (0.2 eV and 25%, with differences under 50% off and 85% right in sign). RPBE met it. Trends between faces are barely tested. No measured case had a halogen, a precursor or a large ligand, or was on Mo or a silicide.", "In all 26 whole reactions that were checked against tabulated enthalpies (of metal halides, carbonyls and RuO₄), all four methods put the way from the gaseous precursor to the film too far uphill, by a mean 1.6 to 1.9 eV a molecule (47% to 57% of the mean size). Their spread doesn't show this error, and how it's shared among the steps is unknown.", "A random 162 steps were searched again on PET-MAD alone, about three times as hard and from another seed. In rev-vdW-DF2 its top was over 0.1 eV lower (about 14% of a typical barrier) in 24, and that much higher in 11. Only 10 of the lower ones were converged saddles that lead to the products, and those were at most 0.5 eV lower.", "As a test of the program alone, VASP made r²SCAN+rVV10 single points on the same structures for 1099 steps of smaller fragments without spin. Its barriers differed from our DFT code's by a mean 0.004 eV (0.6% of their mean size), and by at most 0.03."], "outcome": "The top is a saddle that was converged on DFT's forces, with a negative curvature along its mode. DFT relaxations from its two sides gave the structures before and after it. Those could stop at 0.05 eV/Å, so either may be a shelf and no true minimum.", "top_above_the_reactants_eV": {"rev-vdW-DF2": 0.67, "r²SCAN+rVV10": 0.67, "optB88-vdW": 0.72, "RPBE": 0.42, "range": "0.30 eV, 48% of their mean size (0.05 eV without RPBE)"}, "reaction_energy_eV": {"rev-vdW-DF2": -0.2, "r²SCAN+rVV10": -0.27, "optB88-vdW": -0.06, "RPBE": -0.45, "range": "0.39 eV, 159% of their mean size (0.21 eV without RPBE)", "signs": "agree"}, "rates": {"about": "By transition-state theory, at kT/h over the highest in free energy of the top and the two sides, with no tunnelling, diffusion or count of equivalent paths. Where two fragments meet, a constant is per site, and is to be multiplied by both coverages. The adsorbate's atoms vibrate harmonically on a rigid slab, with imaginary modes and those under 50 cm⁻¹ raised to that, which understates the entropy of what is loosely bound.", "°C": [200, 300, 400], "forward": {"rev-vdW-DF2_zero_point_change_to_the_top_eV": -0.03, "rev-vdW-DF2_prefactor_over_the_top_at_300_°C_per_s": "1.3e+14", "log10_rate_constant_per_s": {"rev-vdW-DF2": [7.2, 8.4, 9.3], "r²SCAN+rVV10": [7.2, 8.5, 9.3], "optB88-vdW": [6.6, 8.0, 8.9], "RPBE": [9.9, 10.7, 11.2], "range": [3.3, 2.7, 2.3], "range_without_RPBE": [0.6, 0.5, 0.4]}}, "backward": {"rev-vdW-DF2_zero_point_change_to_the_top_eV": -0.04, "rev-vdW-DF2_prefactor_over_the_top_at_300_°C_per_s": "1.0e+13", "log10_rate_constant_per_s": {"rev-vdW-DF2": [4.1, 5.7, 6.8], "r²SCAN+rVV10": [3.4, 5.1, 6.3], "optB88-vdW": [5.1, 6.5, 7.5], "RPBE": [4.2, 5.8, 6.9], "range": [1.7, 1.4, 1.2], "range_without_RPBE": [1.7, 1.4, 1.2]}}}, "in_rev-vdW-DF2": {"apart": {"Al(CH2CHCH2)(N(CH3)2)*": "Al to 2 Al and 2 Rh; C to 1 Rh; N to 1 Al", "Al(N(CH3)2)*": "Al to 2 Al and 2 Rh", "CH2CHCH2*": "C to 1 Rh (×3)"}, "along_the_path": {"before": {"eV_against_the_top_on_the_structures_mesh": -0.69, "parting_Al1–C7_Å": 2.08, "bonded": "Al to 2 Al and 2 Rh; C to 1 Rh; N to 1 Al"}, "top": {"eV_against_the_top_on_the_structures_mesh": 0.0, "parting_Al1–C7_Å": 3.37, "bonded": "Al to 2 Al and 2 Rh; C to 1 Rh"}, "after": {"eV_against_the_top_on_the_structures_mesh": -0.88, "parting_Al1–C7_Å": 4.17, "bonded": "Al to 2 Al and 2 Rh; C to 1 Rh (×3)"}}, "at_the_top": {"bonds_to_the_slab_Å": {"Al1–Rh(s)": [2.44, 2.44], "Al1–Al(s)": [2.81, 2.93], "C2–Rh(s)": [2.21]}, "own_bonds_Å": {"C2–C5": 1.47, "C5–C7": 1.36, "Al1–N14": 1.79, "C10–N14": 1.45, "N14–C15": 1.45}, "bader_charge_e": 0.8, "bader_charges_e": {"Al1": 1.81, "C2": -0.13, "C5": -0.07, "C7": -0.11, "C10": 0.35, "N14": -1.42, "C15": 0.35}, "work_function_eV": {"clean": 5.05, "with_it": 4.38}, "d_band_centre_of_the_bonded_atoms_when_clean_eV": -1.61, "largest_move_of_a_slab_atom_Å": 0.12, "wavenumbers_cm-1": "93i 41 49 56 64 85 123 135 146 175 203 239 241 250 285 341 378 446 641 651 683 844 914 935 974 993 999 1054 1074 1122 1159 1161 1248 1259 1374 1397 1420 1420 1422 1429 1447 1467 1544 2859 2861 2865 2893 2903 2959 2974 2980 3018 3025 3121", "structure_Å": "Al1 0.00 0.00 1.81; C2 -4.24 1.56 2.12; H3 -4.01 0.61 2.60; H4 -5.25 1.89 2.43; C5 -3.23 2.59 2.39; H6 -3.50 3.64 2.14; C7 -2.03 2.41 3.01; H8 -1.75 1.43 3.42; H9 -1.34 3.23 3.16; C10 -0.27 -1.28 4.36; H11 -0.93 -0.89 5.16; H12 0.53 -1.88 4.85; H13 -0.86 -1.96 3.73; N14 0.30 -0.21 3.56; C15 1.10 0.73 4.34; H16 1.94 0.21 4.84; H17 0.49 1.23 5.12; H18 1.52 1.51 3.68; Al(s) 1.70 -1.22 -0.07; Al(s) -1.83 1.26 -0.09; Rh(s) 0.77 1.25 -0.13; Rh(s) -0.95 -1.15 -0.12; Rh(s) -4.40 1.29 -0.07"}}, "run_times": ["a search for a fragment's poses with the learned potential PET-MAD (82 atoms): 764 s on 16 vCPUs (AMD EPYC).", "a search for a step's saddles with the learned potential PET-MAD (82 atoms): 1,071 s on 16 vCPUs (AMD EPYC).", "rev-vdW-DF2 search for a saddle and its ends in our DFT code, with the learned potential PET-MAD choosing the steps, 2 runs (82 atoms): 611 to 728 s each on 16 vCPUs (Intel Xeon).", "rev-vdW-DF2 relaxation of a slab in our DFT code (64 atoms): 21 s on 16 vCPUs (AMD EPYC).", "rev-vdW-DF2 single point on a slab in our DFT code, with a search for lower electronic states, 3 runs (64 to 82 atoms): 12 to 498 s each on 16 vCPUs (AMD EPYC, Intel Xeon).", "r²SCAN+rVV10 single point on a slab in our DFT code, with a search for lower electronic states, 2 runs (64 to 82 atoms): 72 to 178 s each on 16 vCPUs (AMD EPYC, Intel Xeon).", "optB88-vdW single point on a slab in our DFT code, with a search for lower electronic states, 2 runs (64 to 82 atoms): 21 to 52 s each on 16 vCPUs (AMD EPYC, Intel Xeon).", "RPBE single point on a slab in our DFT code, with a search for lower electronic states, 2 runs (64 to 82 atoms): 18 to 32 s each on 16 vCPUs (AMD EPYC, Intel Xeon).", "searches for saddles and their ends with a learned potential, and not DFT (82 atoms): 35 s on one shared H100.", "rev-vdW-DF2 force constants of an adsorbate by finite differences in our DFT code, 3 runs (82 atoms): 357 to 765 s each on 16 vCPUs (AMD EPYC, Intel Xeon)."]}